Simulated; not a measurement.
{"formula": "HoTi2Ga4", "space_group": "I4/mmm", "property": "magnetic moments under pressure", "method": {"name": "r²SCAN, from cells of slightly less and more volume with the shape and atoms relaxed, at 0 K", "program": "our DFT code", "known_error": "In our tests of r²SCAN on three strongly magnetic metals, the net moment's fall with pressure was within 12% of the measured one in two of them, but three times too small in YFe₂, and in 29 crystals whose d ln m/d ln V was 1 or more, another meta-GGA found no magnetic order in half, and typically differed by a factor of two in the rest; none of those tests used our PAW files with 4f in the core."}, "notes": ["The remaining notes are on the crystal's structure and ground state.", "Ho is calculated as trivalent, with its 4f electrons held in the core, so their moment and levels are left out. Its PAW file is pslibrary's, regenerated with an added f projector that was set by agreement with VASP.", "r²SCAN can give a metal moments that are too large, or that the real one lacks, and can choose the wrong order."], "values": {"log_moment_slope_with_log_volume": 1.22, "hydrostatic_bulk_modulus_GPa": 103}, "structure": {"cell": {"a": 6.659, "c": 5.534}, "sites": [["Ho", "2a", 0, 0, 0], ["Ti", "4d", 0, 0.5, 0.25], ["Ga", "8h", 0.3053, 0.3053, 0]], "relaxed_in": "r²SCAN", "starting_structure": "a calculated one from the Materials Project"}, "ground_state": {"method": "r²SCAN", "program": "our DFT code", "energy_above_hull_meV_per_atom": 13, "magnetic_order_without_4f_moments": "antiferromagnetic"}, "notes_on_the_results": {"notes": ["With 2% less and more volume (steps of 0.02 in ln V), and the shape and atoms relaxed, in the same magnetic order, the pressure changes by +2.15 and −1.97 GPa, which is a bulk modulus of 103 GPa. Each 1% of volume changes a by 0.29% and c by 0.42%.", "The integral of the spin density's size, which is 0.32 μB per atom, changes by −2.37% when squeezed and by +2.53% when stretched, so d ln m/d ln V is 1.22."]}, "run_times": {"this_property": ["Our DFT code, r²SCAN relaxation in a fixed cell, 5 runs (14 atoms, 360 k-points, spin-polarised): from 28 s (2 steps) to 43 s (3 steps) on 16 vCPUs (AMD EPYC), summing to 2.9 min."]}}